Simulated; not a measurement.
{"formula": "Li3PO4", "space_group": "Pmn2_1", "property": "point defect", "of": {"defect": "N on O's site", "site": ["O", "4b", 0.2082, 0.6865, 0.4026]}, "method": {"name": "HSE06 supercell at one k-point, with the atoms held where r²SCAN left them after a search in PBEsol, and corrected for its size", "program": "VASP 6.6.1, with our DFT code for the band gap and the permittivities, and pydefect 0.10.1 for the correction"}, "notes": ["Each charge's spin was chosen at a k-point that splits degenerate levels, and in PBEsol unless another came close there, so a higher one may be the true one. Only the nearest neighbours are listed, so longer bonds may be left out.", "The remaining notes are on the crystal's structure and ground state.", "The gap in r²SCAN is typically 20 to 30% too narrow, by our tests."], "caution": "Some of these results are doubtful; see the notes after them.", "values": {"host_band_gap_eV": 8.01, "stable_charges": [1, 0, -1], "transition_levels": [{"charges": "+1/0", "above_valence_band_eV": 1.47, "below_conduction_band_eV": 6.55}, {"charges": "0/-1", "above_valence_band_eV": 3.43, "below_conduction_band_eV": 4.58}]}, "structure": {"cell": {"a": 6.086, "b": 5.213, "c": 4.83}, "sites": [["Li", "2a", 0, 0.1581, 0], ["Li", "4b", 0.2473, 0.3272, 0.5009], ["P", "2a", 0, 0.8254, 0.509], ["O", "2a", 0, 0.1065, 0.4072], ["O", "2a", 0, 0.8198, 0.8285], ["O", "4b", 0.2082, 0.6865, 0.4026]], "relaxed_in": "r²SCAN", "starting_structure": "a measured one from the Crystallography Open Database"}, "ground_state": {"method": "r²SCAN", "program": "our DFT code", "energy_above_hull_meV_per_atom": 0, "magnetic_order": "none"}, "notes_on_the_results": {"notes": ["Charges from +1 to −1 were calculated, in a supercell of 128 atoms whose images lie 11.4 Å apart. There, at one mean-value k-point, away from Γ, VASP relaxed 13 defect structures with PBEsol, and then, with r²SCAN, the best at each charge that the defect held. A relaxation stops, often at its first step in the second functional, once it is predicted to gain under 4 meV more in the first or 8 meV in the second, and that gain is counted. One that runs out of steps may have up to 50 meV left. The size correction (after Kumagai and Oba) uses a static permittivity of 5.0 to 5.7 by axis. Of three sites it is on the one that is lowest at a charge of −1, by 0.03 and 0.21 eV in PBEsol. Its other charges were started only there, and on another site its levels may differ.", "VASP then ran HSE06 on three of the defect's structures and on the perfect cell, with the atoms held. Those are the states that were stable in r²SCAN or might become so, and the hybrid hasn't tested any other charge. The valence-band top is the perfect cell's highest level, moved by r²SCAN's step from its k-point to the true top, and the gap of 8.0 eV is HSE06's by our DFT code.", "As the Fermi level rises through the gap, the defect's charge goes from +1 to 0, then −1. (+1/0) lies 1.47 eV above the valence-band top and 6.55 eV below the conduction-band bottom. (0/−1) lies 3.43 eV above the valence-band top and 4.58 eV below the conduction-band bottom.", "Counting from the valence-band top, the study from r²SCAN's energies, in the same gap, has (+1/0) at 1.51 eV; (0/−1) at 3.51 eV.", "At a charge of −1, it has 1 P at 1.55 Å and 3 Li at 1.90 to 1.94 Å, where O had 1 P at 1.55 Å and 3 Li at 1.95 to 2.01 Å. At a charge of 0, with one unpaired electron and 77% of the atoms' spin on one N, it has 1 P at 1.62 Å and 3 Li at 1.98 to 2.12 Å, where O had 1 P at 1.55 Å and 3 Li at 1.95 to 2.01 Å. At a charge of +1, with two unpaired electrons and 78% of the atoms' spin on one N, it has 1 P at 1.69 Å and 3 Li at 2.19 to 2.27 Å, where O had 1 P at 1.55 Å and 3 Li at 1.95 to 2.01 Å.", "HSE06 often makes so wide a gap too narrow, by a few tenths of an eV or, in the widest, by over 2 eV, so levels may lie further from one edge or both than is given, and one just inside the true gap may be missed."], "on_the_method": {"known_error": "Only two deep acceptors' levels were checked, which were 0.06 and 0.13 eV deeper than measured."}}, "run_times": {"this_property": ["Our DFT code, r²SCAN single point (16 atoms, 72 k-points): 5 s on 4 vCPUs (AMD EPYC 9R45).", "Our DFT code, HSE06 single point with band energies (16 atoms, 36 k-points, bands at 4 k-points): 35 s on 16 vCPUs (AMD EPYC).", "Our DFT code, r²SCAN single point with band energies (16 atoms, 108 k-points, bands at 4 k-points): 9 s on 4 vCPUs (AMD EPYC).", "Our DFT code, r²SCAN DFPT Γ-point phonons, permittivity and Born charges with their ground state (16 atoms, 72 k-points, further k-points of its own for the field's response): 23 s on 16 vCPUs (AMD EPYC).", "pydefect, finite-size charge corrections, 14 runs: 2 to 3 s each on 4 vCPUs, summing to 32 s.", "Its runs, timed or not, include those on the perfect crystal, and the semilocal search for the defect's structures."]}}